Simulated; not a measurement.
{"formula": "Eu2ZnGe2OS6", "space_group": "P-42_1m", "property": "relaxed structure and ground state", "method": {"name": "r²SCAN+D3", "program": "dft", "in_general": "The crystal is relaxed with density functional theory in a plane-wave PAW code, using r²SCAN+D3, with spin. That is r²SCAN, a meta-GGA functional, with the D3(BJ) correction for dispersion forces. DFT starts from a learned potential's guess (PET-MAD or PET-OMat) where that lies near the starting structure, and from the starting structure too where the guess goes far. A few collinear magnetic orders are tried wherever a moment survives, and the relaxation keeps the starting symmetry unless such an order lowers it. All this is at 0 K, for perfectly ordered crystals, without zero-point energy, spin–orbit coupling or a Hubbard U. D3 adds an attraction between pairs of atoms, whose strength goes by their elements and their numbers of neighbours. It is used with Becke–Johnson damping and without its three-body term. D4 has one, but its pair terms differ too, since they depend on charges and have other fitted numbers. In the binding between layers, chains or molecules, that difference outweighed the triples in about half of 38 crystals that we compared. For some elements the pairs' strength can change abruptly with the number of neighbours, which put steps of up to 75 meV per atom in the energies of their measured crystals as we scaled the cells. Such steps turned up with Cr, Mn, Fe, Co, Ni, Ge, Mo, Tc, Ru, Pd, In, Sn, W, Re, Tl and Pb, though seldom with some of them.", "caveats": ["r²SCAN can make the volume of a compound of divalent Eu 5% too small. It also binds trivalent Eu too weakly, by about 0.6 eV for each Eu atom beyond its usual error, in our test against measurement."]}, "notes": ["r²SCAN can make the volume of a compound of divalent Eu 5% too small. It also binds trivalent Eu too weakly, by about 0.6 eV for each Eu atom beyond its usual error, in our test against measurement.", "The dispersion term of r²SCAN+D3 can change abruptly with an atom's number of neighbours. As we scaled measured crystals' cells, this put steps of up to 5 meV per atom in the energies of some with Ge. We didn't check this crystal or its elements' references for such a step. One could make its cell and energy wrong."], "caution": "Some of these results are doubtful; see the notes after them.", "values": {"volume_Å3_per_atom": 22.08, "density_g_per_cm3": 4.53, "formation_energy_eV_per_atom": -1.441, "band_gap_eV": 0.16, "least_direct_gap_eV": 0.18, "magnetic_order": "ferromagnetic", "net_spin_moment_μB_per_formula_unit": 14.0, "largest_atomic_spin_moment_μB": 6.79}, "structure": {"cell": {"a": 9.314, "c": 6.109}, "sites": [["Eu", "4e", 0.8433, 0.6567, 0.001], ["Ge", "4e", 0.872, 0.372, 0.5801], ["Zn", "2b", 0.5, 0.5, 0.5], ["S", "8f", 0.6732, 0.437, 0.7513], ["S", "4e", 0.8652, 0.3652, 0.2276], ["O", "2c", 0, 0.5, 0.7025]], "relaxed_in": "r²SCAN+D3", "starting_structure": "a measured one from the Crystallography Open Database", "before_relaxation": {"space_group": "P-42_1m", "cell": {"a": 9.384, "c": 6.151}, "sites": [["Eu", "4e", 0.8422, 0.6578, 0.002], ["Ge", "4e", 0.8729, 0.3729, 0.5793], ["Zn", "2b", 0.5, 0.5, 0.5], ["S", "8f", 0.6759, 0.4372, 0.7482], ["S", "4e", 0.8651, 0.3651, 0.2311], ["O", "2c", 0, 0.5, 0.6976]]}}, "measured": ["The calculation began from the structure of COD 7249574 (Wang et al., CrystEngComm, 2024, doi:10.1039/D4CE01051E)."], "notes_on_the_results": {"notes": ["Relaxed Eu₂ZnGe₂OS₆: space group P-42_1m, 24 atoms in the primitive cell, 22.08 Å³ per atom, 4.53 g/cm³", "Neighbours: Eu has 1 O at 2.75 Å and 7 S at 3.00 to 3.08 Å. Ge has 1 O at 1.84 Å and 3 S (1 at 2.16 and 2 at 2.21 Å) [GeOS₃ tetrahedron, angles 100 to 117°]. Zn has 4 S at 2.30 Å [ZnS₄ tetrahedron, angles 96 to 116°]. S1 has 1 Ge at 2.21 Å, 1 Zn at 2.30 Å (Ge–S–Zn 110°) and 2 Eu at 3.00 and 3.02 Å. S2 has 1 Ge at 2.16 Å and 3 Eu (2 at 3.05 and 1 at 3.08 Å). O has 2 Ge at 1.84 Å (132° apart) and 2 Eu at 2.75 Å. The shortest Ge–Ge distance is 3.37 Å, Ge–Zn 3.70 Å and Eu–Ge 3.70 Å.", "Formation energy: −1.441 eV per atom, from distorted bcc Eu (space group Cmme, antiferromagnetic in r²SCAN+D3), hcp Zn (space group P6_3/mmc), Ge (space group Fd-3m), O₂ molecules and orthorhombic S₈ (space group Fddd).", "Magnetism: undecided, since the lowest states are too close to rank with confidence. One has opposed spins and no net moment, and the results here are for another, which is ferromagnetic, with a net moment of 14.00 μB per formula unit (μ₀M = 0.616 T). The moments within atomic spheres, whose radii are about 0.4 of each atom's shortest bond and so grow with it, are Eu 6.79 μB.", "No state is clearly lower than this one, of those found from 11 collinear starts. On the structure relaxed from parallel spins, rougher runs with fewer k-points give the states these energies in meV per Eu, by the share of Eu–Eu pairs that are opposed: none at 4.13 Å, none at 4.97 Å, all at 6.11 Å and none at 7.03 Å, −0.4; none at 4.13 Å, half at 4.97 Å, all at 6.11 Å and all at 7.03 Å, −0.1; parallel, 0; all at 4.13 Å, half at 4.97 Å, all at 6.11 Å and all at 7.03 Å, +0.1. With the full k-points, and relaxed only where that promised a gain, the best other state lies 0.4 meV per Eu lower. That is within these runs' error, and here parallel spins are shown. The list leaves out further states, from +0.1 up.", "Band gap (r²SCAN+D3): 0.16 eV, indirect, from Z to Γ. Both edges belong to the majority spin. The least direct gap within one spin is 0.18 eV, at Γ. But r²SCAN puts europium's filled 4f states too high, so the real gap may be much wider."], "on_the_method": {"caveats": ["The least direct gap within one spin is 0.18 eV, at Γ. But r²SCAN puts europium's filled 4f states too high, so the real gap may be much wider."]}}, "run_times": {"this_calculation": ["The learned potential PET-OMat, first guess at the structure, which DFT may not use (24 atoms): 8 s on 4 vCPUs (Intel Xeon).", "r²SCAN+D3 single point, 5 runs (24 atoms, spin-polarised): from 46 s (24 k-points, light settings) to 72 s (16 k-points) on 4 vCPUs (Intel Xeon), summing to 4.5 min.", "r²SCAN+D3 single point, 13 runs (spin-polarised): from 17 s (24 atoms, 24 k-points, light settings) to 1.9 min (48 atoms, 36 k-points) on 16 vCPUs, summing to 7.5 min.", "r²SCAN+D3 relaxation (24 atoms, 45 k-points, spin-polarised, 6 steps): 55 s on 16 vCPUs (AMD EPYC).", "r²SCAN+D3 single point with band energies, 2 runs (24 atoms, 72 k-points, spin-polarised): 39 s (bands at 13 k-points) and 44 s (bands at 33 k-points) on 16 vCPUs (AMD EPYC).", "s-dftd3, D3 dispersion energies at several volumes (24 atoms): 1 s on 4 vCPUs (Intel Xeon).", "Together these used 2.9 vCPU-hours."]}}